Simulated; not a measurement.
{"formula": "La4Cu3O4Se4", "space_group": "I-42m", "property": "Bader charges", "method": {"name": "r²SCAN, with Bader's analysis of the density", "program": "our DFT code", "known_error": "In our tests on over 100 crystals, our DFT code's and VASP's mean charges of an element differed by 0.01 e in the median, and by about 0.3 e at most, in perchlorates, where our DFT code's match a calculation with all the electrons."}, "notes": ["A Bader charge is not an oxidation state: in a salt it's usually smaller, and in an alloy it also counts how the atoms share the space.", "Our own script averages the atoms' charges, and gives any maximum of the density on a bond between two like atoms of a non-metal or metalloid to those atoms.", "Electrons between the atoms, as in an electride, count as an atom's unless the density has a maximum there.", "The remaining notes are on the crystal's structure and ground state.", "r²SCAN binds monovalent Cu in oxides too weakly against divalent Cu and the metal, by about 0.1 eV for each Cu atom in our test against measurement. So it makes Cu₂O unstable against CuO and Cu, though the real one is stable."], "values": {"mean_charges_e": {"La": 2.04, "Cu": 0.39, "O": -1.34, "Se": -0.99}, "mean_basin_volumes_Å3": {"La": 19.5, "Cu": 13.9, "O": 13.1, "Se": 28.7}}, "structure": {"cell": {"a": 5.744, "c": 17.384}, "sites": [["La", "8i", 0.2481, 0.2481, 0.1791], ["Cu", "2a", 0, 0, 0], ["Cu", "4c", 0, 0.5, 0], ["O", "4d", 0, 0.5, 0.25], ["O", "4e", 0, 0, 0.2513], ["Se", "8i", 0.2503, 0.2503, 0.4198]], "relaxed_in": "r²SCAN", "starting_structure": "a calculated one, made by putting other elements into a structure from the Materials Project or the Crystallography Open Database and relaxing it with the learned potential PET-OMat"}, "ground_state": {"method": "r²SCAN", "program": "our DFT code", "energy_above_hull_meV_per_atom": 1, "magnetic_order": "none"}, "run_times": {"this_property": ["Our DFT code, r²SCAN single point with Bader charges (15 atoms, 288 k-points): 59 s on 4 vCPUs (AMD EPYC)."]}}